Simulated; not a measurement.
{"formula": "K3SrAm2O6", "space_group": "C2/m", "property": "relaxed structure and formation energy", "method": {"name": "r²SCAN", "program": "dft", "known_error": "On compounds of Pa to Cm in our tests, with or without rVV10, it missed over 50 measured formation enthalpies by 0.07 to 0.08 eV per atom and 147 volumes by 2.2% on average."}, "notes": ["DFT took every step of the relaxation. No distortion of lower symmetry was looked for, except any that an order of spins or orbitals brings, so the crystal may be unstable against one.", "The values with spin–orbit coupling rest on a further run, with no atom moved and the spins started along c. All the others leave it out. With Pa to Cm we haven't tested the coupling's effect on the formation energy against measurement, and it can differ much between functionals and between programs.", "The hull is built from a list of measured and predicted phases of these elements, in the same method. Most of those were relaxed by a learned potential and then loosely by DFT, which in a few left the potential's cell as it was.", "In our tests the cohesive energies of Th to Cm missed by up to 1 eV per atom.", "The density takes Am's mass number as 243.", "A label such as K1 counts that element's sites, in the structure's order.", "Our list of phases has no other structure of this formula, so none was compared.", "Nearly all the compounds of Am from which the hull is built are copies of like elements' compounds, so a missing competing phase is likelier than usual.", "A partly filled 5f shell has several states in r²SCAN, and a calculation can end in one that is up to 0.1 eV per atom above the lowest, with another gap and another ranking of the magnetic orders. In our tests against measurement, r²SCAN bound trivalent americium too weakly, by about 0.8 eV for each Am atom, and tetravalent by 0.4. So it can make americium divalent where it really isn't.", "The moments on americium are the spins alone, without the orbital moment, which opposes the spin and is usually as large or larger. The real moments on americium, and their order, may be quite different, or they may vanish.", "Americium has no stable isotope, so this crystal is radioactive.", "r²SCAN can give a metal moments that are too large, or that the real one lacks, and can choose the wrong order."], "caution": "Some of these results are doubtful; see the notes after them.", "structure": {"cell": {"a": 6.284, "b": 10.715, "c": 6.531, "beta": 109.24}, "sites": [["K", "2a", 0, 0, 0], ["K", "4g", 0, 0.3362, 0], ["Sr", "2d", 0, 0.5, 0.5], ["Am", "4h", 0, 0.1676, 0.5], ["O", "4i", 0.2038, 0, 0.6863], ["O", "8j", 0.2375, 0.3189, 0.6921]], "relaxed_in": "r²SCAN", "before_relaxation": {"source": "a guess, made by putting other elements into another crystal's structure, with its cell estimated from like compounds, by learned potentials and a fit to DFT's volumes", "left_out_as_compressed": true, "compared_with": "the relaxed cell, which is over 3% larger"}}, "values": {"formation_energy_eV_per_atom": -2.551, "energy_above_hull_meV_per_atom": 0, "cohesive_energy_eV_per_atom": 4.71, "band_gap_eV": 0.0, "states_at_fermi_level_per_eV_per_atom": 0.08, "unenhanced_sommerfeld_coefficient_mJ_per_K2_per_mol_of_atoms": 0.2, "density_g_per_cm3": 6.3, "volume_Å3_per_atom": 17.3, "magnetic_order": "ferromagnetic", "kind_of_order_is_decided_in_this_method": false, "net_moment_μB_per_formula_unit": 11.0, "formation_energy_with_spin_orbit_eV_per_atom": -2.604, "band_gap_with_spin_orbit_eV": 0.0, "states_at_fermi_level_with_spin_orbit_per_eV_per_atom": 0.11, "dimensions_of_bonding": 3, "is_polar": false, "nearest_neighbours_Å": {"Am–O": 2.28, "Sr–O": 2.52, "K–O": 2.71}, "neighbours": {"K1": "6 O (2 at 2.75 and 4 at 2.89 Å) [KO₆ octahedron, angles 77 to 103°]", "K2": "6 O (2 at 2.71, 2 at 2.87 and 2 at 2.88 Å) [KO₆ octahedron, angles 76 to 105°]", "Sr": "6 O (4 at 2.52 and 2 at 2.54 Å) [SrO₆ octahedron, angles 79 to 101°]", "Am": "6 O (2 at 2.28, 2 at 2.31 and 2 at 2.38 Å) [AmO₆ octahedron, angles 78 to 97°]", "O1": "2 Am at 2.31 Å (102° apart), 1 Sr at 2.54 Å and 3 K (1 at 2.75 and 2 at 2.87 Å)", "O2": "2 Am at 2.28 and 2.38 Å, 1 Sr at 2.52 Å and 3 K (1 at 2.71, 1 at 2.88 and 1 at 2.89 Å)"}, "shortest_distances_of_other_pairs_Å": {"K–K": 3.51, "Sr–Am": 3.56, "Am–Am": 3.59, "K–Sr": 3.71, "K–Am": 3.71}, "lowest_mixture_of_other_formulas": [{"formula": "K2AmO3", "space_group": "C2/c", "share_of_atoms": 0.5, "formation_energy_eV_per_atom": -2.334, "structure_is_by_analogy": true}, {"formula": "KAmO2", "space_group": "R-3m", "share_of_atoms": 0.333, "formation_energy_eV_per_atom": -2.588, "structure_is_by_analogy": true}, {"formula": "SrO", "space_group": "Fm-3m", "share_of_atoms": 0.167, "formation_energy_eV_per_atom": -2.976, "structure_is_from": "the Materials Project"}], "energy_above_that_mixture_meV_per_atom": -25}, "notes_on_the_results": {"notes": ["The states at the Fermi level are averaged over about 0.1 eV. Its bands overlap so little that this average may be what gives it most of them, so they and the Sommerfeld coefficient are only rough.", "Through its 6 O, Sr shares edges with 6 Am. Through its 6 O, Am shares edges with 3 Sr and 3 Am. That count leaves out K.", "The formation energy is relative to bcc K, fcc Sr (ferromagnetic in r²SCAN, unlike the real metal; the moments lower that metal by about 8 meV per Sr atom), distorted double hcp Am (antiferromagnetic in r²SCAN, unlike the real metal) and O₂ molecules.", "The relaxed crystal is itself among the listed phases, one built by analogy with a form of K₃SrCe₂O₆.", "The magnetic order is undecided, since the lowest states are too close to rank with confidence.", "Any gap is under 0.05 eV, as the valence and conduction bands touch or nearly do. They are at most 0.01 eV apart. r²SCAN puts the filled 5f levels of americium too high and the empty ones too low, which can close a gap, and then makes its magnetic order unreliable. Such salts are usually insulators, so the real crystal may well have a gap.", "With spin–orbit coupling any gap is at most 0.01 eV."]}, "run_times": {"relaxation_and_ground_state": ["r²SCAN single point (12 atoms, 45 k-points, spin-polarised): 30 s on 4 vCPUs (Intel Xeon).", "r²SCAN single point, 25 runs (spin-polarised): from 9 s (12 atoms, 135 k-points, light settings) to 2.5 min (48 atoms, 40 k-points, light settings) on 16 vCPUs, summing to 23 min.", "r²SCAN relaxation, 2 runs (spin-polarised, 8 steps): 3.1 min (24 atoms, 90 k-points) and 5.0 min (12 atoms, 192 k-points) on 16 vCPUs (Intel Xeon).", "r²SCAN single point with band energies, 3 runs (12 atoms, 8×8×8 k-mesh, spin-polarised): from 38 s (bands at 17 k-points) to 1.7 min (bands at 306 k-points) on 16 vCPUs, summing to 3.1 min.", "r²SCAN single point with density of states (12 atoms, 100 k-points, 800-point k-mesh for the density of states, spin-polarised): 46 s on 16 vCPUs (Intel Xeon).", "r²SCAN+SOC single point with density of states (12 atoms, 100 k-points, 800-point k-mesh for the density of states): 2.7 min on 16 vCPUs (AMD EPYC).", "r²SCAN+SOC single point with band energies (12 atoms, 100 k-points, bands at 14 k-points): 5.0 min on 16 vCPUs (Intel Xeon).", "Together these used 11 vCPU-hours."]}}